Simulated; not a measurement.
{"formula": "MgCo2O4", "space_group": "Fd-3m", "property": "phonon spectrum", "method": {"name": "harmonic phonons by finite displacements in r²SCAN+U", "program": "The DFT code for the forces and phonopy 4.13 for the interpolation, with our own scripts for the force constants and sums", "known_error": "In our tests of r²SCAN on insulators without moments, the highest optical frequency at Γ, without any longitudinal shift, was typically 1.3% from the measured one (91 crystals) and the entropy at 298 K 1.2% (62), with nine in ten within about 6 and 4%, but one soft polar mode was 30% too low."}, "notes": ["The force constants are from frozen waves at 3 distinct wavevectors, on a superlattice that is at least 11 Å across.", "The LO–TO splitting is from Born charges and ε∞ found by perturbation theory with r²SCAN+U.", "The optical frequencies at Γ are without the shift of the longitudinal modes.", "The sums over the modes are given whether or not the crystal survives to each temperature, and leave out anharmonicity and thermal expansion.", "An instability between the calculated wavevectors could be missed, as could a weak one to a uniform strain.", "The Debye temperature is that of a Debye spectrum with the same mean frequency, and can lie far from the usual one, which rests on the sound waves.", "The dispersion's lines are in the reciprocal axes of the conventional cell, and run from Γ up to the wave that doubles the primitive cell. A point with * is interpolated, which is least sure for the lowest branches, and can make a real mode imaginary. At ζ = 0 the longitudinal modes have their shift for that direction.", "The remaining notes are on the crystal's structure and ground state.", "In a compound of low-spin Fe, Co or Ni without moments, the gap in r²SCAN+U can be too wide as well as too narrow."], "structure": {"origin_choice": 2, "cell": {"a": 8.088}, "sites": [["Mg", "8a", 0.125, 0.125, 0.125], ["Co", "16d", 0.5, 0.5, 0.5], ["O", "32e", 0.2637, 0.2637, 0.2637]], "relaxed_in": "r²SCAN+U (U = 2.3 eV on Co)", "starting_structure": "a calculated one from the Materials Project"}, "values": {"has_imaginary_modes": false, "highest_frequency_cm-1": 748, "optical_frequencies_at_gamma_cm-1": [242, 242, 242, 283, 283, 283, 309, 309, 309, 373, 373, 435, 435, 435, 459, 459, 459, 481, 495, 495, 524, 524, 527, 527, 527, 553, 553, 553, 564, 564, 564, 657, 657, 657, 683, 691, 691, 691, 727], "highest_longitudinal_frequency_at_gamma_cm-1": 748, "frequencies_at_zone_boundary_cm-1": {"L": [118, 118, 188, 188, 216, 234, 299, 299, 310, 316, 316, 317, 350, 350, 350, 422, 422, 446, 484, 484, 490, 498, 498, 505, 515, 515, 543, 543, 552, 552, 576, 576, 586, 611, 663, 663, 666, 667, 667, 695, 733, 734], "X": [156, 156, 186, 186, 270, 270, 280, 280, 307, 307, 310, 310, 337, 337, 398, 398, 406, 406, 493, 493, 500, 500, 506, 506, 508, 508, 537, 537, 543, 543, 602, 602, 606, 606, 645, 645, 676, 676, 681, 681, 715, 715]}, "dispersion_cm-1": {"(ζ, 0, 0)": {"ζ = 0": [0, 0, 0, 242, 242, 242, 283, 283, 290, 309, 309, 309, 373, 373, 435, 435, 446, 459, 459, 459, 481, 495, 495, 524, 524, 527, 527, 527, 553, 553, 564, 564, 564, 619, 657, 657, 657, 683, 691, 691, 727, 748], "ζ = 1/2*": [99, 99, 150, 214, 214, 262, 285, 289, 289, 307, 307, 310, 350, 388, 410, 410, 419, 446, 478, 479, 479, 494, 501, 514, 518, 524, 531, 531, 552, 552, 581, 581, 581, 613, 654, 654, 658, 684, 684, 695, 724, 732], "ζ = 1": [156, 156, 186, 186, 270, 270, 280, 280, 307, 307, 310, 310, 337, 337, 398, 398, 406, 406, 493, 493, 500, 500, 506, 506, 508, 508, 537, 537, 543, 543, 602, 602, 606, 606, 645, 645, 676, 676, 681, 681, 715, 715]}, "(ζ, ζ, 0)": {"ζ = 0": [0, 0, 0, 242, 242, 242, 283, 283, 290, 309, 309, 309, 373, 373, 435, 435, 446, 459, 459, 459, 481, 495, 495, 524, 524, 527, 527, 527, 553, 553, 564, 564, 564, 619, 657, 657, 657, 683, 691, 691, 727, 748], "ζ = 1/2*": [104, 140, 189, 201, 235, 253, 255, 283, 293, 297, 313, 339, 354, 384, 394, 396, 396, 436, 481, 489, 489, 499, 500, 511, 514, 518, 540, 543, 544, 551, 579, 586, 592, 612, 654, 657, 663, 665, 679, 700, 723, 730], "ζ = 1": [156, 156, 186, 186, 270, 270, 280, 280, 307, 307, 310, 310, 337, 337, 398, 398, 406, 406, 493, 493, 500, 500, 506, 506, 508, 508, 537, 537, 543, 543, 602, 602, 606, 606, 645, 645, 676, 676, 681, 681, 715, 715]}, "(ζ, ζ, ζ)": {"ζ = 0": [0, 0, 0, 242, 242, 242, 283, 283, 290, 309, 309, 309, 373, 373, 435, 435, 446, 459, 459, 459, 481, 495, 495, 524, 524, 527, 527, 527, 553, 553, 564, 564, 564, 619, 657, 657, 657, 683, 691, 691, 727, 748], "ζ = 1/4*": [68, 68, 148, 228, 228, 229, 288, 288, 293, 303, 303, 318, 372, 372, 408, 423, 423, 462, 472, 474, 474, 496, 496, 519, 519, 519, 537, 537, 550, 550, 571, 571, 578, 616, 658, 658, 660, 681, 681, 690, 728, 743], "ζ = 1/2": [118, 118, 188, 188, 216, 234, 299, 299, 310, 316, 316, 317, 350, 350, 350, 422, 422, 446, 484, 484, 490, 498, 498, 505, 515, 515, 543, 543, 552, 552, 576, 576, 586, 611, 663, 663, 666, 667, 667, 695, 733, 734]}}, "density_of_states": {"bin_width_cm-1": 40, "percent_of_modes": [0, 0, 1, 3, 4, 3, 4, 10, 5, 5, 5, 2, 17, 10, 6, 3, 11, 5, 3]}, "mean_frequency_cm-1": 459, "mean_frequency_by_element_cm-1": {"Mg": 366, "Co": 356, "O": 534}, "debye_temperature_of_the_mean_frequency_K": 881, "widest_gap_cm-1": 26, "branch_groups": [{"branches": 30, "range_cm-1": [0, 553], "kinetic_energy_percent": {"O": 46, "Co": 37, "Mg": 17}}, {"branches": 4, "range_cm-1": [564, 619], "kinetic_energy_percent": {"O": 84, "Co": 14}}, {"branches": 8, "range_cm-1": [645, 748], "kinetic_energy_percent": {"O": 86}}], "zero_point_energy_meV_per_atom": 85.4, "vibrational_free_energy_meV_per_atom": {"50 K": 85, "100 K": 85, "200 K": 81, "298 K": 71, "600 K": 10, "1000 K": -125}, "vibrational_entropy_J_per_K_mol_atoms": {"50 K": 0.3, "100 K": 1.6, "200 K": 6.6, "298 K": 12.2, "600 K": 26.1, "1000 K": 38.0}, "isochoric_heat_capacity_J_per_K_mol_atoms": {"50 K": 0.8, "100 K": 3.7, "200 K": 11.4, "298 K": 16.7, "600 K": 22.3, "1000 K": 23.9}, "isochoric_specific_heat_at_298_K_J_per_g_K": 0.566, "mean_on_site_force_constant_N_per_m": {"Mg": 219, "Co": 515, "O": 288}, "rms_displacement_along_one_axis_at_298_K_Å": {"Mg": 0.066, "Co": 0.051, "O": 0.063}, "rms_displacement_along_one_axis_at_0_K_Å": {"Mg": 0.047, "Co": 0.032, "O": 0.048}}, "ground_state": {"method": "r²SCAN+U", "program": "dft", "energy_above_hull_meV_per_atom": 0, "magnetic_order": "none"}, "notes_on_the_results": {"notes": ["The zone's boundary is listed only where a wave doubles the cell. The softest mode there has 60% of its kinetic energy on Co and 33% on O, and moves the atoms mostly across the wavevector."]}, "run_times": {"this_property": ["r²SCAN+U single point, 5 runs (14 atoms, 128 k-points): 6 to 24 s each on 4 vCPUs (AMD EPYC), summing to 84 s.", "r²SCAN+U single point, 10 runs (28 atoms, 64 k-points): 16 to 22 s each on 16 vCPUs (AMD EPYC), summing to 3.3 min.", "r²SCAN+U DFPT permittivity and Born charges with their ground state (14 atoms, 5×5×5 k-mesh, 6×6×6 k-mesh for the field's response in a reduced basis): 75 s on 16 vCPUs (AMD EPYC).", "phonopy, phonon spectrum and thermal properties from given force constants (14 atoms): 6 s on 4 vCPUs (Intel Xeon).", "phonopy, phonon density of states from given force constants (14 atoms): 3 s on 4 vCPUs (Intel Xeon).", "phonopy, phonon dispersion from given force constants (14 atoms): 2 s on 4 vCPUs (Intel Xeon).", "Together these used 80 vCPU-minutes."]}}